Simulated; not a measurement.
{"formula": "Ba2YAg5S6", "space_group": "C2/m", "property": "surface energy and band edges", "of": {"face": "(3 1 -1)", "termination": "S, with Ag at 0.54 Å beneath it as cut"}, "method": {"name": "r²SCAN on a slab, with HSE06 for the band edges that are marked so", "program": "dft", "known_error": "In our tests on ten faces, ionisation energies were on average 0.4 eV off in HSE06 and 0.8 in r²SCAN, and up to 1.1 and 1.7 too low (MgO), and seven faces' affinities 0.3 and 0.4 eV off on average, and up to 0.9 and 1.2; the surface energy is untested."}, "notes": ["The cut breaks 5.6 Ag–S (2.57 to 2.88 Å), 5.6 Ba–S (3.16 to 3.29 Å), 1.9 Ag–Ag (2.97 Å) and 1.9 Y–S (2.81 Å) bonds per nm², for the two new faces together.", "The Ag–Ag pairs were taken for bonds by their distances alone. Here those atoms are at most weakly bonded to each other, so those pairs are better read as contacts.", "The slab is bare and stoichiometric. A learned potential (PET-OMat) chose its cut and starting positions, from which r²SCAN relaxed it, with its middle held. A reconstruction may have been missed.", "The remaining notes are on the crystal's structure and ground state.", "r²SCAN puts Cu's and Ag's filled d levels too high, so such a compound's gap is typically 0.6 to 1.1 eV too narrow, and can close."], "structure": {"cell": {"a": 13.948, "b": 4.183, "c": 11.218, "beta": 95.14}, "sites": [["Ag", "2a", 0, 0, 0], ["Ag", "4i", 0.0185, 0, 0.2522], ["Ag", "4i", 0.3557, 0, 0.0419], ["Ba", "4i", 0.2537, 0, 0.7036], ["Y", "2d", 0, 0.5, 0.5], ["S", "4i", 0.1253, 0, 0.4527], ["S", "4i", 0.1586, 0, 0.1007], ["S", "4i", 0.4126, 0, 0.2673]], "relaxed_in": "r²SCAN", "starting_structure": "a calculated one from the Materials Project", "slab": {"atoms": 84, "thickness_A": 18.2, "surface_cell": {"a": 9.38, "b": 11.97, "gamma": 107.2}}}, "values": {"surface_energy_J_per_m2": 0.44, "ionisation_energy_eV": 4.79, "electron_affinity_eV": 3.15, "ionisation_energy_hse06_eV": 5.2, "electron_affinity_hse06_eV": 2.96, "gap_at_face_eV": 1.63, "tensile_surface_stress_averaged_over_directions_N_per_m": 0.3, "outer_atoms_move_out_from_slab_middle_A": {"S": 0.04}}, "ground_state": {"method": "r²SCAN", "program": "dft", "energy_above_hull_meV_per_atom": 0, "magnetic_order": "none"}, "run_times": {"this_property": ["The learned potential PET-OMat, first guess at the structure, which DFT may not use (14 atoms): 15 s on 4 vCPUs (AMD EPYC).", "The learned potential PET-OMat, screening and relaxations of candidate slabs, 4 runs (at most 128 atoms): from 59 s (1 face) to 9.1 min (16 faces) on 16 vCPUs (AMD EPYC), summing to 12 min.", "r²SCAN relaxation in a fixed cell, 6 runs (4 k-points, cell with vacuum): from 28 s (42 atoms, 6 steps) to 2.3 min (112 atoms, 6 steps) on 16 vCPUs (AMD EPYC), summing to 7.6 min.", "r²SCAN single point, 12 runs: from 10 s (28 atoms, 3×3×3 k-mesh) to 3.4 min (56 atoms, 56 k-points, cell with vacuum) on 16 vCPUs (AMD EPYC), summing to 12 min.", "r²SCAN single point, 4 runs: from 15 s (14 atoms, 48 k-points) to 46 s (42 atoms, 3 k-points, cell with vacuum) on 4 vCPUs (AMD EPYC), summing to 1.8 min.", "r²SCAN single point with band energies, 3 runs (cell with vacuum): from 2.0 min (84 atoms, 6 k-points, bands at 14 k-points) to 4.3 min (112 atoms, 4 k-points, bands at 14 k-points) on 16 vCPUs (AMD EPYC), summing to 8.7 min.", "r²SCAN single point with band energies, 2 runs (14 atoms, bands at 1 k-point): 10 s (36 k-points) and 11 s (24 k-points) on 4 vCPUs (AMD EPYC).", "HSE06 single point with band energies (14 atoms, 36 k-points, bands at 1 k-point): 81 s on 16 vCPUs (Intel Xeon).", "HSE06 single point, 2 runs (cell with vacuum): 18 min (70 atoms, 2 k-points) and 1.7 h (56 atoms, 4 k-points) on 32 vCPUs (AMD EPYC).", "HSE06 single point (42 atoms, 3 k-points, cell with vacuum): 22 min on 16 vCPUs (AMD EPYC).", "Together these used 82 vCPU-hours.", "These runs were for 4 cuts of its faces together."]}}